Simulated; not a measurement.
{"formula": "La2PtAl6", "space_group": "P-3m1", "property": "plasma frequency and Fermi velocity", "method": {"name": "r²SCAN", "program": "The DFT code and BoltzTraP2 26.3.1", "known_error": "In our tests on 28 metals, its plasma frequencies missed the measured ones by 13% in the median and were mostly too high, most of all in the magnets Fe and FeSn, at 1.7 and 2.6 times the measured."}, "notes": ["BoltzTraP2 interpolated the bands from 983 irreducible k-points. The sums over the Fermi surface are at 300 K, without spin–orbit coupling. The plasma frequency is Drude's, unscreened. All electrons are taken to have one mean free path λ, which isn't calculated. Correlations that make electrons heavier are left out."], "structure": {"cell": {"a": 6.112, "c": 5.732}, "sites": [["La", "2d", "1/3", "2/3", 0.1792], ["Pt", "1a", 0, 0, 0], ["Al", "6i", 0.169, 0.831, 0.6825]], "relaxed_in": "r²SCAN", "starting_structure": "a calculated one from the Alexandria database"}, "values": {"plasma_frequency_eV": 3.62, "rms_fermi_velocity_1e5_m_per_s": 4.37, "resistivity_times_mean_free_path_1e-16_ohm_m2": 17.6, "lowest_plasma_frequency_eV": 3.14, "highest_plasma_frequency_eV": 3.84, "resistivity_times_mean_free_path_along_best_axis_1e-16_ohm_m2": 16.5, "resistivity_times_mean_free_path_along_worst_axis_1e-16_ohm_m2": 20.4}, "ground_state": {"method": "r²SCAN", "program": "dft", "energy_above_hull_meV_per_atom": 106, "magnetic_order": "none"}, "notes_on_the_results": {"notes": ["The plasma frequency is 3.84 eV in the ab plane and 3.14 along c, with a root mean square of 3.62. On their own k-mesh, these sums have 0.54 states per eV and atom at the Fermi level.", "The resistivity times λ is 16.5 × 10⁻¹⁶ Ω m² in the ab plane and 20.4 along c, with a harmonic mean of 17.6."]}, "run_times": {"this_property": ["r²SCAN single point with band energies (9 atoms, 336 k-points, bands at 62 k-points): 26 s on 4 vCPUs (Intel Xeon).", "r²SCAN single point with band energies, 6 runs (9 atoms, 336 k-points): from 12 s (bands at 320 k-points) to 22 s (bands at 376 k-points) on 16 vCPUs (Intel Xeon), summing to 99 s.", "BoltzTraP2, band interpolation and Boltzmann transport, 4 runs (9 atoms, 5 bands): from 4 s (62 irreducible k-points) to 11 s (983 irreducible k-points) on 4 vCPUs (AMD EPYC), summing to 25 s.", "Together these used 30 vCPU-minutes."]}}